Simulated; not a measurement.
{"formula": "Ni2Cu3", "space_group": "R-3m", "property": "orbital make-up of the electronic states", "method": {"name": "r²SCAN, with Löwdin's projections of the states", "program": "our DFT code", "known_error": "In our tests on 61 crystals, our DFT code and VASP agreed within 0.05 eV on a centre and 1 point on a share nine times in ten, but another choice of orbitals often changes a share by 10 to 60% of itself, and typically moves a centre by 0.1 eV, or by 0.3 for an early metal's d and 0.7 for a metal's p."}, "notes": ["Our DFT code projects the states on free atoms' orbitals, made orthogonal by Löwdin's method, and our own script averages over energy, so counts and shares are approximate.", "A shell's centre is the mean energy of the middle 80% of its filled states, over all its element's atoms, and its marks are the means around their 10% and 90% points. Its count includes its share of the bonds, so a formally empty shell has one too.", "Energies are from the Fermi level, and states are counted down to −12 eV. A shell may have gaps between its marks, so its centre is a mean and needn't be a level. Weight in a distant band can pull a mark far out, and the centre too.", "Densities of states are of both spins, and are converged to about 5%, except beside narrow peaks and in dips. Those at the Fermi level are averaged over about 0.1 eV, so beside a steep edge they take in its tail.", "The rest of the states lies in shells that aren't named, such as most elements' outer s, or in no orbital, as between the atoms. Most metals' empty p shells aren't projected on, so their neighbours' counts and shares take in part of that weight.", "The remaining notes are on the crystal's structure and ground state.", "r²SCAN can give a metal moments that are too large, or that the real one lacks, and can choose the wrong order."], "caution": "The crystal's structure or ground state is in some doubt; see the notes after the results.", "values": {"filled_shells": {"Ni 3d": {"electrons_per_atom": 8.8, "centre_eV": -2.15, "lower_mark_eV": -4.2, "upper_mark_eV": -0.7}, "Cu 3d": {"electrons_per_atom": 9.8, "centre_eV": -3.07, "lower_mark_eV": -4.7, "upper_mark_eV": -1.7}}, "states_at_the_fermi_level_per_eV_per_atom": 0.85, "mean_states_per_eV_per_atom_in_ranges_from_the_fermi_level": {"−1.5 to 0 eV": 1.21, "−0.3 to 0 eV": 0.66, "0 to 0.3 eV": 0.76, "0 to 1.5 eV": 0.42}, "shares_at_the_fermi_level_percent": {"Ni 3d": 74, "Cu 3d": 9, "the rest": 16}, "states_at_the_fermi_level_per_eV_per_atom_of_its_element": {"Ni 3d": 1.58, "Cu 3d": 0.13}}, "structure": {"cell": {"a": 2.495, "c": 30.722}, "sites": [["Ni", "6c", 0, 0, 0.1986], ["Cu", "3a", 0, 0, 0], ["Cu", "6c", 0, 0, 0.4012]], "relaxed_in": "r²SCAN", "starting_structure": "a calculated one from the Alexandria database"}, "ground_state": {"method": "r²SCAN", "program": "our DFT code", "energy_above_hull_meV_per_atom": 25, "magnetic_order": "antiferromagnetic", "kind_of_order_is_decided_in_this_method": false}, "notes_on_the_results": {"notes": ["Within 1.5 eV of the Fermi level the density of states, per eV and atom and averaged over about 0.1 eV, is highest (2.17) at −1.25 eV. Within 1.5 eV of the Fermi level it is lowest (0.27) at the upper end of that range.", "The remaining notes are on the crystal's structure and ground state.", "The magnetic order is undecided, since the lowest states are too close to rank with confidence."]}, "run_times": {"this_property": ["Our DFT code, r²SCAN single point with density of states (10 atoms, 16×16×16 k-mesh, 30×30×30 k-mesh for the density of states, spin-polarised): 3.2 min on 16 vCPUs (AMD EPYC)."]}}